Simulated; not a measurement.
{"formula": "AgI", "space_group": "P6_3mc", "property": "the elastic constants, and the bulk, shear and Young's moduli, in a hybrid", "method": {"name": "small strains in a hybrid, starting from the crystal as relaxed in PBE0", "program": "dft", "run_in": "PBE0", "as_run": ["The DFT code strained the relaxed crystal in PBE0. Its stresses are corrected for a coarse k-mesh by runs of r²SCAN."], "in_general": "The crystal is strained slightly along each independent direction, in the hybrid that relaxed it and its own magnetic order. Each cell's atoms are relaxed on a coarse k-mesh, and r²SCAN's change of stress on a fine one corrects for that, except in a magnetic or correlated insulator, or where a strain nearly closes r²SCAN's gap. The moduli are Hill's means at 0 K. The DFT code relaxes the crystal and each strained cell's atoms, and gives the stresses. Our own scripts combine them and fit the constants."}, "notes": ["The DFT code strained the relaxed crystal in PBE0. Its stresses are corrected for a coarse k-mesh by runs of r²SCAN."], "structure": {"cell": {"a": 4.681, "c": 7.637}, "sites": [["Ag", "2b", "1/3", "2/3", 0], ["I", "2b", "1/3", "2/3", 0.3751]], "relaxed_in": "PBE0", "starting_structure": "a measured one from the Crystallography Open Database"}, "values": {"bulk_modulus_in_GPa": 26, "shear_modulus_in_GPa": 6, "Young's_modulus_in_GPa": 16}, "notes_on_the_results": {"notes": ["Elastic constants in GPa (atoms relaxed under strains of about 1%, x along a and y in the plane of a and b): C₁₁ = 33.6, C₁₂ = 23.0, C₁₃ = 20.5, C₃₃ = 38.2, C₄₄ = 4.9.", "A polycrystal, by Hill's mean: bulk modulus 25.9 GPa, shear modulus 5.7 GPa, Young's modulus 15.9 GPa, Poisson's ratio 0.40.", "Held at the hybrid's lattice and not its own, and with its atoms relaxed, r²SCAN gives a bulk modulus of 26.3 GPa and a shear modulus of 5.4 GPa."]}, "run_times": {"this_calculation": ["r²SCAN relaxation in a fixed cell for the elastic constants, 5 runs (4 atoms, 144 k-points, 3 steps): 23 to 52 s each on 4 vCPUs (Intel Xeon), summing to 3.0 min.", "PBE0 relaxation in a fixed cell for the elastic constants, 4 runs (4 atoms, 48 k-points, 1 step): 11 to 26 s each on 16 vCPUs, summing to 74 s.", "r²SCAN single point for the elastic constants, 8 runs (4 atoms): from 3 s (48 k-points) to 10 s (144 k-points) on 4 vCPUs (Intel Xeon), summing to 50 s.", "Together these used 35 vCPU-minutes."]}}